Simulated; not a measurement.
{"formula": "Ba2AlBi2", "space_group": "Ibam", "property": "plasma frequency and Fermi velocity", "method": {"name": "r²SCAN+rVV10", "program": "The DFT code and BoltzTraP2 26.3.1", "known_error": "In our tests on 28 metals, its plasma frequencies missed the measured ones by 13% in the median and were mostly too high, most of all in the magnets Fe and FeSn, at 1.7 and 2.6 times the measured."}, "notes": ["BoltzTraP2 interpolated the bands from 4752 irreducible k-points. The sums over the Fermi surface are at 300 K, without spin–orbit coupling. The plasma frequency is Drude's, unscreened. All electrons are taken to have one mean free path λ, which isn't calculated. Correlations that make electrons heavier are left out."], "structure": {"cell": {"a": 7.337, "b": 14.469, "c": 7.186}, "sites": [["Ba", "8j", 0.1992, 0.3624, 0], ["Al", "4a", 0, 0, 0.25], ["Bi", "8j", 0.2108, 0.1159, 0]], "relaxed_in": "r²SCAN+rVV10", "starting_structure": "a calculated one from the Alexandria database"}, "values": {"plasma_frequency_eV": 2.1, "rms_fermi_velocity_1e5_m_per_s": 3.57, "resistivity_times_mean_free_path_1e-16_ohm_m2": 42.4, "lowest_plasma_frequency_eV": 1.82, "highest_plasma_frequency_eV": 2.43, "resistivity_times_mean_free_path_along_best_axis_1e-16_ohm_m2": 37.5, "resistivity_times_mean_free_path_along_worst_axis_1e-16_ohm_m2": 49.4}, "ground_state": {"method": "r²SCAN+rVV10", "program": "dft", "energy_above_hull_meV_per_atom": 117, "magnetic_order": "none"}, "notes_on_the_results": {"notes": ["The plasma frequency is 2.43 eV along c, 2.01 along b and 1.82 along a, with a root mean square of 2.10. On their own k-mesh, these sums have 0.51 states per eV and atom at the Fermi level.", "The resistivity times λ is 37.5 × 10⁻¹⁶ Ω m² along c, 41.8 along b and 49.4 along a, with a harmonic mean of 42.4."]}, "run_times": {"this_property": ["r²SCAN+rVV10 single point with band energies, 12 runs (10 atoms, 128 k-points): from 15 s (bands at 110 k-points) to 87 s (bands at 2,376 k-points) on 16 vCPUs, summing to 8.0 min.", "BoltzTraP2, band interpolation and Boltzmann transport, 5 runs (10 atoms, 4 bands): from 2 s (40 irreducible k-points) to 13 s (1,634 irreducible k-points) on 4 vCPUs (Intel Xeon), summing to 24 s.", "BoltzTraP2, band interpolation and Boltzmann transport (10 atoms, 4 bands, 4,752 irreducible k-points): 73 s on 32 vCPUs (Intel Xeon).", "Together these used 2.8 vCPU-hours."]}}